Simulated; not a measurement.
{"formula": "CoNi4Zn", "space_group": "P4/mmm", "property": "relaxed structure and formation energy", "method": {"name": "r²SCAN", "program": "dft", "known_error": "On magnetic metals in our tests, it missed measured formation enthalpies by 0.08 eV per atom and volumes by 2% on average. Its competing phases and elements may have used any of our builds. Put on one zero, their energies agreed within 0.13 meV per atom in nine of ten, but about one magnetic run in fifty ended in another state."}, "notes": ["A learned potential took the relaxation's first steps, and DFT finished it. No distortion of lower symmetry was looked for, except any that an order of spins or orbitals brings, so the crystal may be unstable against one.", "The hull is built from a list of measured and predicted phases of these elements, in the same method. Most of those were relaxed by a learned potential and then loosely by DFT, which in a few left the potential's cell as it was.", "In our tests the cohesive energies of 22 transition metals missed by 0.4 eV per atom on average, and a compound carries its elements' errors in proportion.", "The states at the Fermi level are averaged over about 0.1 eV.", "A label such as Ni1 counts that element's sites, in the structure's order.", "The formation energy is relative to ferromagnetic fcc Co (lower in r²SCAN than its usual form), ferromagnetic fcc Ni and hcp Zn.", "Our list of phases has no other structure of this formula, so none was compared.", "r²SCAN puts the magnetic metals Cr, Fe and Co too low in energy beside many of their compounds, so one that has been made can seem unstable, most of all where that element is among its competing phases. In our tests, the formation energies of CoSb, Co₂P, Zr₂Co, HfCo₂, FeGe, FeSi and Cr₃Si lay about 0.1 to 0.2 eV per atom above measured ones, but those of Pt's alloys with Cr or Fe (CrPt₃, FePt, FePt₃ and Fe₃Pt) lay about as far below.", "r²SCAN can give a metal moments that are too large, or that the real one lacks, and can choose the wrong order."], "caution": "Some of these results are doubtful; see the notes after them.", "values": {"formation_energy_eV_per_atom": -0.055, "energy_above_hull_meV_per_atom": 38, "cohesive_energy_eV_per_atom": 4.19, "band_gap_eV": 0.0, "states_at_fermi_level_per_eV_per_atom": 0.77, "unenhanced_sommerfeld_coefficient_mJ_per_K2_per_mol_of_atoms": 1.81, "density_g_per_cm3": 9.14, "volume_Å3_per_atom": 10.87, "magnetic_order": "antiferromagnetic", "kind_of_order_is_decided_in_this_method": false, "net_moment_μB_per_formula_unit": 0.0, "dimensions_of_bonding": 3, "is_polar": false, "nearest_neighbours_Å": {"Co–Ni": 2.46, "Ni–Ni": 2.46, "Zn–Zn": 2.5}, "neighbours": {"Co": "8 Ni at 2.46 Å and 4 Co at 2.50 Å [cuboctahedron]", "Ni1": "8 Ni (4 at 2.46 and 4 at 2.50 Å) and 4 Zn at 2.52 Å [cuboctahedron]", "Ni2": "8 Ni (4 at 2.46 and 4 at 2.50 Å) and 4 Co at 2.46 Å [cuboctahedron]", "Zn": "4 Zn at 2.50 Å and 8 Ni at 2.52 Å [cuboctahedron]"}, "lowest_mixture_of_other_formulas": [{"formula": "CoNi8", "space_group": "I4/mmm", "share_of_atoms": 0.429, "formation_energy_eV_per_atom": -0.007, "structure_is_from": "Alexandria"}, {"formula": "NiZn", "space_group": "P4/mmm", "share_of_atoms": 0.333, "formation_energy_eV_per_atom": -0.254, "structure_is_from": "the Materials Project"}, {"formula": "CoNi", "space_group": "Pmma", "share_of_atoms": 0.238, "formation_energy_eV_per_atom": -0.024, "structure_is_from": "our own calculations"}], "energy_above_that_mixture_meV_per_atom": 38}, "structure": {"cell": {"a": 2.502, "c": 10.418}, "sites": [["Co", "1a", 0, 0, 0], ["Ni", "2g", 0, 0, 0.3279], ["Ni", "2h", 0.5, 0.5, 0.1642], ["Zn", "1d", 0.5, 0.5, 0.5]], "relaxed_in": "r²SCAN", "before_relaxation": {"source": "a calculated one from the Alexandria database", "space_group": "P4/mmm", "cell": {"a": 2.53, "c": 10.553}, "sites": [["Co", "1a", 0, 0, 0], ["Ni", "2g", 0, 0, 0.3272], ["Ni", "2h", 0.5, 0.5, 0.1625], ["Zn", "1d", 0.5, 0.5, 0.5]]}}, "notes_on_the_results": {"notes": ["The relaxed crystal is itself among the listed phases, one from Alexandria.", "The magnetic order is undecided, since the lowest states are too close to rank with confidence."]}, "run_times": {"relaxation_and_ground_state": ["The learned potential PET-OMat, first guess at the structure, which DFT may not use (6 atoms): 16 s on 4 vCPUs (AMD EPYC).", "r²SCAN single point, 14 runs: from 8 s (6 atoms, 243 k-points, spin-polarised) to 42 s (12 atoms, 324 k-points, spin-polarised, light settings) on 4 vCPUs (AMD EPYC), summing to 4.4 min.", "r²SCAN single point, 3 runs (spin-polarised): from 15 s (12 atoms, 784 k-points) to 32 s (24 atoms, 192 k-points, light settings) on 16 vCPUs (AMD EPYC), summing to 74 s.", "r²SCAN relaxation, 5 runs (spin-polarised): from 10 s (6 atoms, 576 k-points, 5 steps) to 30 s (12 atoms, 675 k-points, 4 steps) on 16 vCPUs (AMD EPYC), summing to 1.7 min.", "r²SCAN single point, 4 runs (12 atoms, spin-polarised, light settings): from 32 s to 46 s (both of those: 384 k-points) on 16 vCPUs (AMD EPYC), summing to 2.5 min.", "r²SCAN single point, 3 runs (12 atoms, 324 k-points, spin-polarised, light settings): 63 s to 2.9 min each on 4 vCPUs (AMD EPYC), summing to 5.6 min.", "r²SCAN single point with band energies (12 atoms, 784 k-points, bands at 184 k-points, spin-polarised): 26 s on 16 vCPUs (AMD EPYC).", "Together these used 2.3 vCPU-hours."]}}